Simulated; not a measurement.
{"formula": "LaRhO3", "space_group": "Pnma", "property": "Seebeck coefficient against doping and temperature", "of": {"carriers": "holes"}, "method": {"name": "Boltzmann equation at a constant relaxation time, on r²SCAN's bands with spin–orbit coupling", "program": "The DFT code and BoltzTraP2 26.3.1", "known_error": "In our tests on 18 doped crystals with gaps under 1 eV in r²SCAN, it missed 76 measured coefficients by 24 μV/K in the median, and nine in ten by under 100."}, "notes": ["BoltzTraP2 interpolated the bands from 217 k-points that symmetry leaves distinct, and misses further points near the edges by about 2 meV.", "Each mass is that of one parabolic band with as many holes and the same conductivity or Seebeck coefficient. Those are of the holes alone, and count the undoped crystal's own among them.", "The values without an axis are for grains of all orientations side by side.", "While one sign of carrier conducts, the coefficient depends on how the relaxation time changes with energy, and not on its length. The second set of values has scattering in proportion to the density of states, which in doped crystals missed measurements by more, nearly always falling short, and sometimes had the wrong sign.", "Doping only moves the Fermi level in the static crystal's bands, which is crude at 10²¹ per cm³. Phonon drag and polarons are left out, and whether the crystal can be so doped or so heated isn't calculated."], "caution": "Some of these results are doubtful; see the notes after them.", "structure": {"cell": {"a": 5.751, "b": 7.904, "c": 5.516}, "sites": [["La", "4c", 0.0616, 0.25, 0.4843], ["Rh", "4a", 0, 0, 0], ["O", "4c", 0.4759, 0.25, 0.5966], ["O", "8d", 0.2004, 0.5493, 0.6951]], "relaxed_in": "r²SCAN", "starting_structure": "a measured one from the Crystallography Open Database"}, "values": {"net_doping_per_cm3": [1e+18, 1e+19, 1e+20, 1e+21], "seebeck_coefficient_microvolt_per_K": {"300 K": [609, 412, 224, 90], "600 K": [656, 529, 336, 166], "900 K": [-187, 224, 396, 218]}, "seebeck_coefficient_with_scattering_by_density_of_states_microvolt_per_K": {"300 K": [536, 339, 156, 28], "600 K": [610, 441, 247, 77], "900 K": [-25, 285, 307, 128]}, "seebeck_coefficient_by_axis_microvolt_per_K": {"a": {"300 K": [610, 413, 228, 101], "600 K": [608, 546, 353, 186], "900 K": [-339, 79, 415, 243]}, "b": {"300 K": [618, 421, 232, 89], "600 K": [703, 528, 333, 157], "900 K": [124, 409, 387, 202]}, "c": {"300 K": [591, 393, 205, 79], "600 K": [590, 517, 325, 167], "900 K": [-343, 65, 395, 229]}}, "conductivity_over_relaxation_time_1e18_per_ohm_m_s": {"300 K": [0.012, 0.12, 1.1, 9.2], "600 K": [0.0097, 0.091, 0.89, 7.7], "900 K": [0.11, 0.12, 0.7, 6.3]}, "conductivity_over_relaxation_time_by_axis_1e18_per_ohm_m_s": {"a": {"300 K": [0.0068, 0.067, 0.65, 5.7], "600 K": [0.0063, 0.057, 0.56, 5.2], "900 K": [0.11, 0.097, 0.49, 4.6]}, "b": {"300 K": [0.019, 0.19, 1.8, 16], "600 K": [0.016, 0.15, 1.5, 13], "900 K": [0.11, 0.16, 1.1, 10]}, "c": {"300 K": [0.0093, 0.092, 0.86, 5.7], "600 K": [0.007, 0.063, 0.61, 5.0], "900 K": [0.11, 0.096, 0.48, 4.3]}}, "undoped_seebeck_coefficient_microvolt_per_K": {"600 K": -209, "900 K": -238}, "undoped_seebeck_coefficient_with_scattering_by_density_of_states_microvolt_per_K": {"600 K": 149, "900 K": -75}, "undoped_seebeck_coefficient_by_axis_microvolt_per_K": {"a": {"600 K": -474, "900 K": -379}, "b": {"600 K": 326, "900 K": 70}, "c": {"600 K": -452, "900 K": -382}}, "undoped_conductivity_over_relaxation_time_1e18_per_ohm_m_s": {"600 K": 0.0038, "900 K": 0.11}, "undoped_conductivity_over_relaxation_time_by_axis_1e18_per_ohm_m_s": {"a": {"600 K": 0.0037, "900 K": 0.11}, "b": {"600 K": 0.0037, "900 K": 0.1}, "c": {"600 K": 0.004, "900 K": 0.11}}, "undoped_carriers_of_each_sign_per_cm3": {"600 K": 1.7e+17, "900 K": 5.3e+18}, "fermi_level_below_the_valence_band_top_eV": {"300 K": [-0.12, -0.06, 0.01, 0.12], "600 K": [-0.3, -0.18, -0.06, 0.09], "900 K": [-0.39, -0.33, -0.16, 0.03]}, "conductivity_mass_in_electron_masses": {"300 K": [2.4, 2.4, 2.5, 3.1], "600 K": [3.1, 3.1, 3.2, 3.7], "900 K": [4.0, 4.0, 4.1, 4.5]}, "seebeck_mass_in_electron_masses": {"300 K": [2.5, 2.5, 2.5, 3.2], "600 K": [3.1, 3.1, 3.1, 3.5], "900 K": [3.5, 3.5, 3.6, 3.7]}, "highest_power_factor_over_relaxation_time_1e10_W_per_m_K2_s": {"300 K": 7.4, "600 K": 21, "900 K": 30}, "doping_at_that_power_factor_per_cm3": {"300 K": 1e+21, "600 K": 1e+21, "900 K": 1e+21}, "seebeck_coefficient_at_that_power_factor_microvolt_per_K": {"300 K": 90, "600 K": 166, "900 K": 218}, "with_a_coefficient_of_at_least_100_microvolt_per_K": {"highest_power_factor_over_relaxation_time_1e10_W_per_m_K2_s": {"300 K": 7.4}, "doping_at_that_power_factor_per_cm3": {"300 K": 8e+20}, "seebeck_coefficient_at_that_power_factor_microvolt_per_K": {"300 K": 100}}, "gap_of_these_bands_eV": 0.83}, "ground_state": {"method": "r²SCAN", "program": "dft", "energy_above_hull_meV_per_atom": 0, "magnetic_order": "none"}, "notes_on_the_results": {"notes": ["The undoped crystal's own electrons and holes change the coefficient by 10 μV/K or more up to 10¹⁸ per cm³ at 600 K and up to 10¹⁹ at 900 K, and the second set's often at heavier doping and lower temperature too. Those values, of which some even have their sign reversed, hang on the gap, and on giving electrons and holes the same relaxation time. r²SCAN usually makes a gap too narrow. HSE06 gives these bands a gap of 2.12 eV.", "The bands have a gap of 0.83 eV, against a gap of 0.84 eV without spin–orbit coupling. r²SCAN puts empty f bands too low and filled ones too high, so these results would be unreliable if the narrow f bands of La lay near a band edge, which this calculation doesn't tell.", "Within 0.3 eV of their top, the valence bands have maxima at Γ (one valley), at the zone-boundary point k = (0.5, 0, 0.5) (one valley, 0.20 eV lower) and at Γ (one valley, 0.21 eV lower). Here k is in the reciprocal axes of the conventional cell. Valleys with a barrier of under 15 meV between them count as one.", "The undoped values hang on the gap, and the coefficient above all on the assumption that electrons and holes have the same relaxation time. At 600 K the two sets disagree even in its sign, so the bands alone don't settle it. At 300 K the gap is too wide for the sums to give them.", "The highest power factor is sought among the dopings of 10¹⁷ to 10²¹ per cm³ that give the coefficient the carriers' own sign, and leave the Fermi level within 0.5 eV of the gap. At 300, 600 and 900 K it is still rising at one of those limits. At 300 K its coefficient is under 100 μV/K in size, so the carriers' own conduction of heat would leave a poor thermoelectric.", "The remaining notes are on the crystal's structure and ground state.", "Learned potentials relaxed some other structures of this formula and put them higher, and DFT didn't calculate them, so one may still be lower.", "In our tests on compounds of Rh, Ir, Pd, Pt or Au with oxygen or a halogen, so narrow a gap in r²SCAN was typically 45 to 65% narrower than HSE06's, which may itself be too wide."]}, "run_times": {"this_property": ["r²SCAN+SOC single point with band energies, 3 runs (20 atoms, 72 k-points): from 26 s (bands at 20 k-points) to 91 s (bands at 193 k-points) on 16 vCPUs (AMD EPYC), summing to 2.5 min.", "BoltzTraP2, band interpolation and Boltzmann transport (20 atoms, 16 bands, 217 irreducible k-points): 9 s on 4 vCPUs (AMD EPYC).", "BoltzTraP2, band interpolation and search for valleys (20 atoms, 16 bands, 217 irreducible k-points): 3 s on 4 vCPUs (Intel Xeon).", "Together these used 41 vCPU-minutes."]}}